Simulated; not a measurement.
{"formula": "Co23B6", "space_group": "Fm-3m", "property": "surface energy and work function", "of": {"face": "(1 0 0)", "terminations": ["2 Co, with B at 0.27 Å beneath it as cut", "B, with 4 Co at 0.56 Å beneath it as cut"]}, "method": {"name": "r²SCAN on a slab", "program": "dft", "known_error": "In our r²SCAN tests on four faces of Fe and Ni, work functions were 0.25 to 1.0 eV too low, and Fe's mean surface energy matched measurement; other magnets' are untested."}, "notes": ["The slab was started in the crystal's magnetic order, and no other was tried at the face.", "The surface stress is rough: in our test on one face of a metal, it went from 0.8 to 1.9 N/m with the mesh and the thickness.", "The moments are sizes, for each element's outermost atoms, however deep those lie. Each is within a sphere whose radius is about 0.4 of its atom's shortest bond, so a change in that bond at the face changes the value by that alone.", "The cut breaks 66.9 Co–Co (2.33 to 2.84 Å) and 14.9 Co–B (2.08 Å) bonds per nm², for the two new faces together.", "The slab's two sides differ, so its energy and stress are their means, and any pair of numbers is in the order of the terminations.", "The slab is bare and stoichiometric. A learned potential (PET-OMat) chose its cut and starting positions, from which r²SCAN relaxed it, with its middle held. A reconstruction may have been missed, and no other thickness was tried.", "The remaining notes are on the crystal's structure and ground state.", "r²SCAN puts the magnetic metals Cr, Fe and Co too low in energy beside many of their compounds, so one that has been made can seem unstable, most of all where that element is among its competing phases.", "r²SCAN can give a metal moments that are too large, or that the real one lacks, and can choose the wrong order."], "structure": {"cell": {"a": 10.373}, "sites": [["Co", "4a", 0, 0, 0], ["Co", "8c", 0.25, 0.25, 0.25], ["Co", "32f", 0.3798, 0.3798, 0.3798], ["Co", "48h", 0, 0.1706, 0.1706], ["B", "24e", 0.2759, 0, 0]], "relaxed_in": "r²SCAN", "starting_structure": "a measured one from the Crystallography Open Database", "slab": {"atoms": 58, "thickness_A": 10.4, "surface_cell": {"a": 7.33, "b": 7.33, "gamma": 90.0}}}, "values": {"mean_surface_energy_J_per_m2": 2.71, "work_function_eV": [4.23, 4.52], "mean_tensile_surface_stress_averaged_over_directions_N_per_m": 1.0, "outer_atoms_move_out_from_slab_middle_A": [{"Co": -0.34}, {"B": -0.25}], "moment_within_spheres_of_topmost_atoms_μB": [{"Co": 2.18}, {"Co": 1.93}], "their_moment_within_spheres_in_the_crystal_μB": [{"Co": 2.23}, {"Co": 1.64}]}, "ground_state": {"method": "r²SCAN", "program": "dft", "energy_above_hull_meV_per_atom": 34, "magnetic_order": "ferromagnetic"}, "notes_on_the_results": {"notes": ["Another cut of this face gives 2.71 J/m²."]}, "run_times": {"this_property": ["The learned potential PET-OMat, first guess at the structure, which DFT may not use (29 atoms): 9 s on 4 vCPUs (AMD EPYC).", "The learned potential PET-OMat, screening and relaxations of candidate slabs, 3 runs (at most 96 atoms): from 57 s (1 face) to 88 s (3 faces) on 16 vCPUs (AMD EPYC), summing to 3.5 min.", "r²SCAN relaxation in a fixed cell, 4 runs (spin-polarised, cell with vacuum): from 2.5 min (58 atoms, 25 k-points, 6 steps) to 11 min (87 atoms, 20 k-points, 10 steps) on 16 vCPUs, summing to 20 min.", "r²SCAN single point, 2 runs (spin-polarised): 5 s (58 atoms, 64 k-points, cell with vacuum) and 9 s (29 atoms, 864 k-points) on one H100 GPU.", "r²SCAN single point, 5 runs (spin-polarised): from 2.7 min (29 atoms, 704 k-points) to 8.0 min (87 atoms, 48 k-points, cell with vacuum) on 16 vCPUs, summing to 29 min.", "Together these used 14 vCPU-hours and 14 s of an H100.", "These runs were for 4 cuts of its faces together."]}}